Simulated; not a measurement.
{"formula": "C20H30N8O8", "space_group": "P-1", "property": "relaxed structure and formation energy", "method": {"name": "r²SCAN+rVV10", "program": "dft", "known_error": "On molecular and organic crystals with hydrogen in our tests, none with a Hubbard U, it put 14 formation energies 0.1 eV per atom below their measured enthalpies, and made volumes 5% too small, on average. Its competing phases and elements may have used any of our builds. Put on one zero, their energies agreed within 0.13 meV per atom in nine of ten, but about one magnetic run in fifty ended in another state."}, "notes": ["The hull is built from a list of measured and predicted phases of these elements, in the same method. Most of those were relaxed by a learned potential and then loosely by DFT, which in a few left the potential's cell as it was.", "The formation energy leaves out zero-point energy, which matters with so much hydrogen, and in our tests those of compounds rich in N–H bonds lay 0.06 to 0.19 eV per atom below their measured enthalpies.", "The cohesive energy is relative to free atoms, and not to free molecules.", "An organic compound can lie far above the hull and still keep, since its bonds change only over high barriers.", "The groups are judged by their atoms' distances, and leave out bonds to metals.", "A label such as C1 counts that element's sites, in the structure's order.", "The formation energy is relative to graphite, H₂ molecules, O₂ molecules and N₂ molecules.", "Our list of phases has no other structure of this formula, so none was compared.", "In a crystal of molecules, the gap in r²SCAN+rVV10 was typically 35 to 45% narrower than by G₀W₀ in our tests."], "values": {"formation_energy_eV_per_atom": -0.242, "energy_above_hull_meV_per_atom": 277, "cohesive_energy_eV_per_atom": 4.57, "band_gap_eV": 2.24, "gap_is_direct": false, "least_direct_gap_eV": 2.32, "density_g_per_cm3": 1.44, "volume_Å3_per_atom": 8.93, "magnetic_order": "none", "covalent_groups_of_non_metals_per_formula_unit": {"C3H7NO": 2, "C14H16N6O6": 1}, "dimensions_of_bonding": 0, "is_polar": false, "nearest_neighbours_Å": {"H–N": 1.02, "C–H": 1.08, "C–O": 1.23, "O–N": 1.23, "C–N": 1.33, "C–C": 1.38}, "neighbours": {"C1": "1 H at 1.10 Å, 1 O at 1.24 Å and 1 N at 1.33 Å (O–C–N 125°)", "C2": "2 H at 1.09 Å (109° apart), 1 N at 1.44 Å and 1 C at 1.53 Å (N–C–C 111°)", "C3, C6 and C8": "3 H at 1.09 Å and 1 N at 1.45 to 1.46 Å", "C4": "1 O at 1.23 Å, 1 N at 1.35 Å and 1 C at 1.47 Å", "C5 and C9": "2 C at 1.38 to 1.47 Å and 1 N at 1.39 to 1.40 Å", "C7": "1 H at 1.08 Å and 2 C at 1.38 and 1.41 Å (C–C–C 106°)", "C10": "1 H at 1.08 Å, 1 N at 1.34 Å and 1 C at 1.39 Å (N–C–C 107°)", "H1, H3, H4, H5, H6, H7, H8, H9, H10, H11, H12, H13, H14 and H15": "1 C at 1.08 to 1.10 Å", "H2": "1 N at 1.02 Å, facing 1 O at 1.83 Å (N–H···O 159°)", "O1 and O2": "1 C at 1.23 to 1.24 Å", "O3 and O4": "1 N at 1.23 to 1.24 Å", "N1 and N3": "3 C at 1.33 to 1.46 Å", "N2": "1 H at 1.02 Å and 2 C at 1.35 and 1.44 Å (C–N–C 122°)", "N4": "2 O at 1.23 and 1.24 Å (123° apart) and 1 C at 1.40 Å"}, "lowest_mixture_of_other_formulas": [{"formula": "NH4CH2O2N", "space_group": "Ibam", "share_of_atoms": 0.417, "formation_energy_eV_per_atom": -0.731, "structure_is_from": "the Materials Project"}, {"formula": "NH3·H2O", "space_group": "Pbca", "share_of_atoms": 0.318, "formation_energy_eV_per_atom": -0.675}, {"formula": "C", "share_of_atoms": 0.265}], "energy_above_that_mixture_meV_per_atom": 277}, "structure": {"cell": {"a": 6.671, "b": 8.756, "c": 10.838, "alpha": 78.56, "beta": 91.17, "gamma": 72.53}, "sites": [["C", "2i", 0.0077, 0.4731, 0.3277], ["C", "2i", 0.0717, 0.5539, 0.9978], ["C", "2i", 0.0692, 0.1983, 0.4534], ["C", "2i", 0.1379, 0.1577, 0.059], ["C", "2i", 0.2437, 0.013, 0.0076], ["C", "2i", 0.2578, 0.5784, 0.5354], ["C", "2i", 0.2663, 0.0006, 0.8836], ["C", "2i", 0.3466, 0.8133, 0.2215], ["C", "2i", 0.3743, 0.8349, 0.887], ["C", "2i", 0.4166, 0.7499, 0.0123], ["H", "2i", -0.0166, 0.1207, 0.4249], ["H", "2i", 0.0563, 0.2963, 0.8762], ["H", "2i", 0.1016, 0.1677, 0.5561], ["H", "2i", 0.1241, 0.5783, 0.9032], ["H", "2i", 0.1624, 0.4162, 0.2955], ["H", "2i", 0.2098, 0.4903, 0.0649], ["H", "2i", 0.1869, 0.8396, 0.2511], ["H", "2i", 0.2172, 0.1764, 0.4092], ["H", "2i", 0.2131, 0.0974, 0.8002], ["H", "2i", 0.2357, 0.6191, 0.4328], ["H", "2i", 0.3192, 0.4452, 0.5608], ["H", "2i", 0.368, 0.6316, 0.573], ["H", "2i", 0.4277, 0.8831, 0.2645], ["H", "2i", 0.4308, 0.6827, 0.2493], ["H", "2i", 0.4934, 0.6221, 0.0535], ["O", "2i", 0.0929, 0.3799, 0.7124], ["O", "2i", 0.1397, 0.1544, 0.1734], ["O", "2i", 0.3992, 0.8568, 0.676], ["O", "2i", 0.5027, 0.6136, 0.7985], ["N", "2i", 0.0559, 0.6307, 0.5871], ["N", "2i", 0.0356, 0.2919, 0.9699], ["N", "2i", 0.3383, 0.8587, 0.0843], ["N", "2i", 0.4282, 0.7653, 0.7813]], "relaxed_in": "r²SCAN+rVV10", "before_relaxation": {"source": "a measured one from the Crystallography Open Database", "space_group": "P-1", "cell": {"a": 6.898, "b": 8.904, "c": 11.139, "alpha": 76.58, "beta": 89.08, "gamma": 71.96}, "sites": [["C", "2i", 0.0194, 0.4689, 0.3312], ["C", "2i", 0.0666, 0.5543, 0.998], ["C", "2i", 0.0852, 0.1957, 0.4564], ["C", "2i", 0.1381, 0.1587, 0.058], ["C", "2i", 0.2415, 0.0166, 0.0085], ["C", "2i", 0.2452, 0.5897, 0.5435], ["C", "2i", 0.2653, 0.0049, 0.8885], ["C", "2i", 0.3424, 0.812, 0.2192], ["C", "2i", 0.3701, 0.8427, 0.8911], ["C", "2i", 0.4097, 0.7569, 0.0134], ["H", "2i", 0.0145, 0.1234, 0.437], ["H", "2i", 0.048, 0.2902, 0.8938], ["H", "2i", 0.1101, 0.1728, 0.5462], ["H", "2i", 0.1175, 0.5769, 0.9142], ["H", "2i", 0.1527, 0.4321, 0.303], ["H", "2i", 0.1864, 0.4965, 0.0573], ["H", "2i", 0.204, 0.8284, 0.248], ["H", "2i", 0.2158, 0.1774, 0.417], ["H", "2i", 0.2191, 0.0913, 0.8168], ["H", "2i", 0.237, 0.6259, 0.4531], ["H", "2i", 0.3047, 0.471, 0.5682], ["H", "2i", 0.3312, 0.6399, 0.5789], ["H", "2i", 0.4074, 0.8777, 0.2534], ["H", "2i", 0.4228, 0.6968, 0.2467], ["H", "2i", 0.4797, 0.6439, 0.0424], ["O", "2i", 0.0775, 0.3895, 0.7111], ["O", "2i", 0.135, 0.1532, 0.1695], ["O", "2i", 0.3933, 0.8674, 0.685], ["O", "2i", 0.4996, 0.6256, 0.8053], ["N", "2i", 0.0392, 0.6381, 0.5889], ["N", "2i", 0.0431, 0.2941, 0.972], ["N", "2i", 0.3318, 0.8617, 0.0829], ["N", "2i", 0.4234, 0.7742, 0.7881]]}}, "measured": ["Measured at 173 K: a = 6.898 Å, b = 8.904 Å, c = 11.139 Å, α = 76.58°, β = 89.08° and γ = 71.96° (Lu et al., Acta Crystallographica E, 2004; COD 2203099). The relaxed volume is 6.6% smaller. In the measured cell, the relaxed fractional coordinates put every atom but H within 0.16 Å of its measured place, and every H within 0.27 Å. A measured place of H is often rough, above all where it was found with X-rays, which hardly see H and put it too near the atom that it is bonded to."], "notes_on_the_results": {"notes": ["DFT reaches this structure both by itself and after a learned potential has taken the relaxation's first steps. No distortion of lower symmetry was looked for, except any that an order of spins or orbitals brings, so the crystal may be unstable against one.", "Its volume ends 7% smaller than in the measured structure from which it began. The calculation leaves out thermal and zero-point expansion.", "The strongest bonds, judged by their lengths, form separate C₁₄H₁₆O₆N₆ and C₃H₇ON groups, and the shortest contact between those is H–O at 1.83 Å. Between atoms other than H it is O–N at 2.81 Å.", "No moments survive from a start with parallel spins.", "The band gap is indirect, from the zone-boundary point k = (0, 0.5, 0.5) to the zone-boundary point k = (0, 0, 0.5). The least direct gap lies at a point near k = (−0.05, 0.38, 0.2). Here k is in the reciprocal axes of the conventional cell."]}, "run_times": {"relaxation_and_ground_state": ["The learned potential PET-MAD, first guess at the structure, which DFT may not use (66 atoms): 61 s on 4 vCPUs (AMD EPYC).", "r²SCAN+rVV10 single point, 2 runs (66 atoms, 18 k-points, spin-polarised): 26 to 37 s each on 16 vCPUs (Intel Xeon).", "r²SCAN+rVV10 relaxation, 4 runs (66 atoms): from 11 s (24 k-points, 2 steps) to 49 s (18 k-points, 18 steps) on 16 vCPUs, summing to 2.0 min.", "r²SCAN+rVV10 single point with band energies, 2 runs (66 atoms, 24 k-points): 39 s (bands at 44 k-points) and 40 s (bands at 86 k-points) on 16 vCPUs (Intel Xeon).", "Together these used 75 vCPU-minutes."]}}